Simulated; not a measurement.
{"formula": "SrIrSn5", "space_group": "P4/mmm", "property": "Mössbauer parameters", "of": {"nucleus": "193Ir"}, "method": {"name": "r²SCAN", "program": "dft", "known_error": "These runs use's own PAW data, which differ from the ground state's."}, "notes": ["Spin–orbit coupling is left out, which can move the gradients at and beside Ir and Sn. In our tests it moved some heavy elements' by next to nothing, and Bi's in Bi₂Se₃ by over half.", "The remaining notes are on the crystal's structure and ground state.", "r²SCAN puts grey tin, the reference for Sn, about 0.1 eV per atom too far below white tin, the metal (against the real difference in Mehl et al., arXiv:2010.07168). So a metal's formation energy can be about 0.1 eV too high for each Sn atom, as our fit to measured intermetallics also finds, with a wide scatter. That changes its energy above the hull only where elemental Sn is a competing phase."], "structure": {"cell": {"a": 4.728, "c": 7.886}, "sites": [["Sr", "1a", 0, 0, 0], ["Ir", "1b", 0, 0, 0.5], ["Sn", "1c", 0.5, 0.5, 0], ["Sn", "4i", 0, 0.5, 0.3086]], "relaxed_in": "r²SCAN", "starting_structure": "a calculated one from the Alexandria database"}, "values": {"sites": {"Ir": {"isomer_shift_mm_per_s": -0.91, "quadrupole_splitting_mm_per_s": 0.99, "Vzz_1e21_V_per_m2": 6.42, "asymmetry": 0, "Vzz_axis": "along c"}}}, "ground_state": {"method": "r²SCAN", "program": "dft", "energy_above_hull_meV_per_atom": 101, "magnetic_order": "none"}, "notes_on_the_results": {"notes": ["The parameters are for atoms at rest. Velocities are for the γ ray of 73 keV. The splitting has the sign of eQVzz, for the ground level's tabulated quadrupole moment Q of +751 mb (Stone, IAEA, INDC(NDS)-0833, 2021).", "By Löwdin's projections in the DFT code, Ir's d orbitals hold 8.20 electrons, and dxy + dx²−y² − (dxz + dyz)/2 − dz² is −0.05, with z along the axis of Vzz. These counts move charge from anions to cations, so they compare only between sites with like neighbours, and to about 0.03 electron. A positive imbalance makes Vzz more positive, but uneven p orbitals, which aren't counted, often outweigh it.", "The isomer shift is against Ir metal, from the density at the nucleus by a straight line that is fitted to the measured shifts of 7 sites. So few sites make the known error itself unsure, and five of them are complex ions, which we calculated in salts of our own choice."]}, "run_times": {"this_property": ["r²SCAN single point with electric field gradients (7 atoms, 2,268 k-points): 51 s on 4 vCPUs (Intel Xeon).", "r²SCAN single point with electric field gradients on a coarser k-mesh as a check (7 atoms, 1,024 k-points): 38 s on 4 vCPUs (Intel Xeon).", "r²SCAN single point (7 atoms, 512 k-points): 10 s on 4 vCPUs (AMD EPYC).", "Together these used 6.6 vCPU-minutes."]}}